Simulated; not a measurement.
{"formula": "Ba6Ni7F26", "space_group": "Immm", "property": "magnetic ground state among collinear orders", "method": {"name": "r²SCAN+U (U = 2.4 eV on Ni)", "program": "dft", "known_error": "On oxides and halides with a U in our tests, it told rightly whether a magnet has a net moment or is an antiferromagnet in 158 of 184, missed measured ordered moments by 0.3 μB on average, and gave an order to 10 of 11 that really have none. Its competing phases and elements may have used any of our builds. Put on one zero, their energies agreed within 0.13 meV per atom in nine of ten, but about one magnetic run in fifty ended in another state."}, "notes": ["The moments are spins alone, and a site's is that within a sphere whose radius is about 0.4 of its atom's shortest bond.", "A label such as Ni1 counts that element's sites, in the structure's order.", "In our tests on five chlorides and bromides, the gap in r²SCAN with a U was up to 1.5 eV too narrow. We have tested no fluoride, whose gap may be several eV too narrow."], "caution": "Some of these results are doubtful; see the notes after them.", "structure": {"cell": {"a": 5.867, "b": 12.201, "c": 15.056}, "sites": [["Ba", "4i", 0, 0, 0.1463], ["Ba", "8l", 0, 0.2387, 0.3517], ["Ni", "2b", 0, 0.5, 0.5], ["Ni", "4f", 0.2525, 0.5, 0], ["Ni", "4g", 0, 0.2322, 0], ["Ni", "4j", 0.5, 0, 0.274], ["F", "4i", 0, 0, 0.4091], ["F", "4j", 0.5, 0, 0.1317], ["F", "4j", 0.5, 0, 0.4089], ["F", "8l", 0, 0.2204, 0.1289], ["F", "8n", 0.2507, 0.1121, 0], ["F", "8n", 0.2623, 0.3356, 0], ["F", "16o", 0.2351, 0.385, 0.2429]], "relaxed_in": "r²SCAN+U (U = 2.4 eV on Ni)", "starting_structure": "a guess, made by putting other elements into another crystal's structure, and relaxing or resizing it with learned potentials"}, "values": {"magnetic_order": "ferrimagnetic", "kind_of_order_is_decided_in_this_method": true, "net_moment_μB_per_formula_unit": 2.0, "magnetisation_T": 0.043, "site_moments_μB": {"Ni1": -1.72, "Ni2": -1.74, "Ni3": 1.72, "Ni4": 1.74, "F1": -0.07, "F4": 0.03}, "list_of_orders": [{"order": "the ground state's order (spins opposed in none of the Ni2–Ni2 pairs at 2.90 Å, all of the Ni2–Ni3 pairs at 3.59 Å, all of the Ni2–Ni4 pairs at 3.71 Å, all of the Ni1–Ni3 pairs at 4.08 Å, all of the Ni1–Ni4 pairs at 4.13 Å and none of the Ni3–Ni4 pairs at 4.72 Å)", "energy_meV_per_magnetic_atom": -24}, {"order": "spins opposed in none of the Ni2–Ni2 pairs at 2.90 Å, none of the Ni2–Ni3 pairs at 3.59 Å, all of the Ni2–Ni4 pairs at 3.71 Å, all of the Ni1–Ni3 pairs at 4.08 Å, all of the Ni1–Ni4 pairs at 4.13 Å and all of the Ni3–Ni4 pairs at 4.72 Å", "energy_meV_per_magnetic_atom": -22}, {"order": "spins opposed in none of the Ni2–Ni2 pairs at 2.90 Å, all of the Ni2–Ni3 pairs at 3.59 Å, none of the Ni2–Ni4 pairs at 3.71 Å, all of the Ni1–Ni3 pairs at 4.08 Å, all of the Ni1–Ni4 pairs at 4.13 Å and all of the Ni3–Ni4 pairs at 4.72 Å", "energy_meV_per_magnetic_atom": -21}, {"order": "parallel spins", "energy_meV_per_magnetic_atom": 0}]}, "ground_state": {"method": "r²SCAN+U", "program": "dft", "energy_above_hull_meV_per_atom": 0}, "notes_on_the_results": {"notes": ["By their coarse meshes of k-points, the list's energies can be several meV off.", "Spins are parallel out to 2.96 Å, and opposed in all of the Ni2–Ni3 pairs at 3.59 Å and in all of the Ni2–Ni4 pairs at 3.71 Å. The pairs that F bridges at over 140° are Ni–F–Ni at 4.08 Å (178°) and 4.13 Å (180°), all opposed.", "This is the lowest state found from 50 collinear starts. The list's distances and energies, per Ni, are from rougher runs with fewer k-points, on the structure relaxed from parallel spins. With the full k-points, and relaxed only where that promised a gain, this state lies 24 meV per Ni below parallel spins. Relaxing this order promised next to no gain, so its structure is the one to which the parallel start relaxed. The list leaves out further states, from −21 up."]}}